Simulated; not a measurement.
{"series": "Guests making the same hops into vacancies of amorphous W₂N, in which only the guest changes", "guest": "Na", "host": "amorphous W₂N", "what": "One Na atom on a site of W, hopping into a vacancy of that site's element beside it. A real glass needn't diffuse by vacancies, which can close up, above all when it's warm.", "method": "Plane-wave PAW DFT in our DFT code, in neutral cells at the host's own lattice, with a Gaussian smearing of 0.1 eV and no vibrational terms. r²SCAN relaxed the atoms to about 0.025 eV/Å, and ran climbing-image elastic bands to 0.06, at the one k-point (¼, ¼, ¼) and without the program's default test that a top has only one unstable direction. Its energies are single points with a search for lower electronic states, on a shifted 2×2×2 mesh, with a smooth cutoff centred on 510 eV, and are extrapolated to no smearing. PBEsol and RPBE have the same structures, scaled to the host's volume in that functional, with no relaxation or search of their own, so a very low barrier can come out negative. They start from r²SCAN's state, or for a foreign guest from V to Ni afresh, with a moment on it.", "search": "The learned potential PET-MAD-S 1.6 tried 24 random vacancies, each with up to three of its nearest like atoms. 23 stayed open at both ends of a hop with a barrier, and each took its easiest such hop. r²SCAN ran 12 of them for the host's own atom, and these are among those that it confirmed. So they aren't a fair sample of all its sites, and probably favour that atom over a guest. A guest starts from that atom's band. The potential also relaxed three bowed paths for it, and r²SCAN ran the lowest that went another way, if that was about as low. Other neighbours' hops, and the vacancy's way back round the guest, weren't tried.", "definitions": "The substitution energy is that of exchanging a host atom for the guest, with both elements as reservoirs. It and the binding count from any lower state to which the host relaxed once its atom was put back (host_settled_by_eV). A vacancy's formation energy is against its own element too. The binding is positive where the guest makes the vacancy cheaper to form. The barrier is the path's top over its start. The activation over the host's own atom is the guest's barrier, less that atom's on the same hop and less the binding. An element's reference is its crystal, relaxed in each functional: body-centred cubic Na; body-centred cubic W. A rate is (kT/h) exp(−barrier/kT), with that prefactor assumed, for a guest that is already at the start. It ignores the hop back, and so is no rate of diffusion. Neighbours lie within 0.45 Å of the sum of the two covalent radii. Charges and volumes are Bader's, and are null where the program warned of unstable basins at or beside the guest, and for Be, whose charges proved erratic. Moments are Hirshfeld's, and in a host that is otherwise no magnet a small one on the cell alone may be an artefact. atoms_near lists those within 3.6 Å of the guest, by their x, y and z from it in Å. band is at the one k-point, and gives each image's distance of the guest from its start in Å, and its energy in eV. Of the other bands, an unfinished one was usually stopped as too high, so its top is no saddle, and one to no well ends under 0.05 eV below its top. band's_warnings are the program's own codes. estimated_change_at_a_relaxed_volume_eV comes from the pressures and the bulk modulus, and isn't included in any value.", "lab_check": "This sort of host hasn't been checked. In metallic glasses, changes between guests in the main method's mean activation over the host's own atom missed those in measured activation energies of diffusion by 105% of their size.", "known_errors": "Sites differ, and one guest's barriers in one host scatter by a median 60% of their mean. A missed path leaves a barrier too high. Twice as many bowed paths from another seed moved 48 barriers by a mean of 0.000 eV (0.0% of their mean size). Going from the one k-point to the mesh moved 1309 barriers of voids and vacancies by a mean of 0.05 eV (5% of their mean size), and a 3×3×3 mesh then moved 16 voids' barriers by a mean of 0.02 eV (1% of their mean size). VASP's r²SCAN, on the same structures, differed from 23 barriers by a mean of 0.005 eV (0.5% of their mean size). The test of a top's order left 13 voids' barriers unchanged, 12 of them in metallic glasses. Three more, in trial cells of nitrides, gave no comparison, as the repeat found a lower start. No larger cell was tried.", "the_host": {"cells": "3 periodic cells with no surface, chosen from four or five for a low energy and no strong Bragg peak, though so small a cell can be partly ordered or demixed. Learned potentials quenched them from the melt (PET-MAD-S 1.6 at about 300 K/ps), with springs to keep hot anions from pairing. The learned PET-MAD-S 1.6 annealed each briefly and kept whichever of 520 or more local disturbances, swaps of unlike atoms among them, lowered it, and r²SCAN relaxed it to about zero stress. Such a glass can still settle further, and a deposited film can be more porous, less pure or crystalline.", "atoms_in_a_cell": {"N": 36, "W": 72}, "in_r²SCAN_without_spin": {"density_g_cm3": 16.05, "one_cell's_rough_bulk_modulus_GPa": 280, "states_at_the_Fermi_level_per_eV_and_atom": 0.44, "mean_Bader_charges_e": {"N": -1.51, "W": 0.76}}}, "over_the_hops": {"on_W_sites": {"substitution_energy_eV": {"count": 4, "mean": {"r²SCAN": 2.36, "PBEsol": 2.62, "RPBE": 2.48}, "r²SCAN's_range": [1.37, 3.08], "r²SCAN's_standard_error": 0.36, "methods'_agreement_beyond_0.05_eV": {"on_each_member's_sign": {"agree": 4, "disagree": 0}, "on_each_pair's_order": {"agree": 6, "disagree": 0}}}, "binding_to_the_vacancy_eV": {"count": 1, "mean": {"r²SCAN": 0.56, "PBEsol": 0.6, "RPBE": 0.58}, "methods'_agreement_beyond_0.05_eV": {"on_each_member's_sign": {"agree": 1, "disagree": 0}}}, "barrier_eV": {"count": 1, "mean": {"r²SCAN": 0.17, "PBEsol": 0.21, "RPBE": 0.19}, "methods'_agreement_beyond_0.05_eV": {"on_each_member's_sign": {"agree": 1, "disagree": 0}}}, "activation_over_the_host's_own_atom_eV": {"count": 1, "mean": {"r²SCAN": -2.18, "PBEsol": -1.99, "RPBE": -2.0}, "methods'_agreement_beyond_0.05_eV": {"on_each_member's_sign": {"agree": 1, "disagree": 0}}}}}, "hops": [{"hop": 1, "cell": 1, "between_sites_of": "W", "no_barrier": "From both sites the guest relaxed to within 1 Å of one place, so it makes no hop between them.", "no_binding": "The guest's places with and without the vacancy are 2.1 Å apart, so the difference between two sites would count as binding.", "doubts": ["At the start, the guest lies over 1 Å from its place in the hop of the host's own atom."], "substitution_energy_eV": {"r²SCAN": 2.45, "PBEsol": 2.64, "RPBE": 2.54}, "barrier_of_the_host's_own_atom_eV": {"r²SCAN": 1.27, "PBEsol": 1.15, "RPBE": 1.23}, "vacancy's_formation_energy_with_no_guest_eV": {"r²SCAN": 0.19, "PBEsol": 0.34, "RPBE": 0.08}, "in_r²SCAN": {"with_no_vacancy": {"distance_from_the_site_Å": 0.2, "neighbours": {"N": {"count": 2, "shortest_Å": 2.28, "mean_Å": 2.32}, "W": {"count": 13, "shortest_Å": 2.68, "mean_Å": 3.02}}, "charge_e": 0.74, "volume_Å³": 6.2, "moment_μB": 0.0}, "at_the_start": {"neighbours": {"N": {"count": 3, "shortest_Å": 2.22, "mean_Å": 2.37}, "W": {"count": 8, "shortest_Å": 2.77, "mean_Å": 3.02}}, "charge_e": 0.8, "volume_Å³": 7.6, "moment_μB": 0.0, "atoms_near": "N -0.16 0.00 2.21; N -0.93 -1.95 -0.95; N 0.78 0.68 -2.30; W -0.80 -0.82 -2.53; W -1.15 1.81 1.78; W 1.08 -2.55 -0.98; W 1.81 0.78 2.21; N 0.83 2.48 1.55; W -0.40 2.33 -1.97; W 2.36 -0.50 -1.98; W 0.79 -1.99 2.35; W 3.00 -1.20 0.80; N -2.85 1.49 0.95; N -1.05 -2.83 1.88; N -1.87 1.06 -2.88"}}}, {"hop": 2, "cell": 1, "between_sites_of": "W", "barrier_eV": {"r²SCAN": 0.17, "PBEsol": 0.21, "RPBE": 0.19}, "end_over_start_eV": {"r²SCAN": -0.08, "PBEsol": -0.07, "RPBE": -0.02}, "substitution_energy_eV": {"r²SCAN": 3.08, "PBEsol": 3.18, "RPBE": 3.13}, "binding_to_the_vacancy_eV": {"r²SCAN": 0.56, "PBEsol": 0.6, "RPBE": 0.58}, "activation_over_the_host's_own_atom_eV": {"r²SCAN": -2.18, "PBEsol": -1.99, "RPBE": -2.0}, "barrier_of_the_host's_own_atom_eV": {"r²SCAN": 1.78, "PBEsol": 1.6, "RPBE": 1.62}, "vacancy's_formation_energy_with_no_guest_eV": {"r²SCAN": 1.09, "PBEsol": 1.42, "RPBE": 1.06}, "log10_of_the_hop's_rate_per_s": {"100 °C": {"r²SCAN": 10.7, "PBEsol": 10.0, "RPBE": 10.3, "spread": 0.7}, "400 °C": {"r²SCAN": 11.9, "PBEsol": 11.6, "RPBE": 11.7, "spread": 0.3}}, "in_r²SCAN": {"with_no_vacancy": {"distance_from_the_site_Å": 0.2, "neighbours": {"N": {"count": 1, "shortest_Å": 2.77, "mean_Å": 2.77}, "W": {"count": 13, "shortest_Å": 2.58, "mean_Å": 3.0}}, "charge_e": 0.72, "volume_Å³": 6.5, "moment_μB": 0.0}, "at_the_start": {"neighbours": {"W": {"count": 12, "shortest_Å": 2.56, "mean_Å": 3.08}}, "charge_e": 0.73, "volume_Å³": 7.3, "moment_μB": 0.0, "atoms_near": "W -1.40 1.44 1.59; W 2.28 -1.31 -0.81; W 0.97 1.11 -2.33; W -1.84 -1.61 1.58; N 1.96 2.08 -0.75; W -0.01 -2.94 -0.64; W -0.51 -1.05 -2.78; W 1.05 -2.40 1.75; W 0.43 3.13 0.04; W -0.12 -0.33 3.26; W 2.69 0.22 1.93; W 0.99 2.20 2.53; W -2.67 -2.06 -0.98"}, "at_the_top": {"neighbours": {"W": {"count": 12, "shortest_Å": 2.54, "mean_Å": 3.13}}, "charge_e": 0.73, "volume_Å³": 7.4, "moment_μB": 0.0, "atoms_near": "W -0.65 1.32 2.07; W 0.29 -1.08 -2.45; W 1.87 1.01 -1.71; W -1.15 -1.74 2.00; W -2.02 -2.20 -0.57; W 0.66 -3.04 -0.25; W 2.89 -1.32 -0.37; W 1.19 2.97 0.51; W -3.06 0.43 1.17; N -3.24 -0.06 -0.81; N -1.72 2.46 -1.50; W -2.47 -0.56 -2.54"}, "moving_most_across_the_top": "the guest", "at_the_end": {"neighbours": {"N": {"count": 2, "shortest_Å": 2.38, "mean_Å": 2.49}, "W": {"count": 12, "shortest_Å": 2.65, "mean_Å": 3.05}}, "charge_e": 0.75, "volume_Å³": 6.9, "moment_μB": 0.0}, "jump_Å": 1.86, "neighbours_left_behind": 6, "other_atoms_that_moved_over_1_Å": [], "band": [[0.0, 0.0], [0.1, 0.01], [0.6, 0.05], [0.8, 0.06], [1.1, 0.04], [1.5, -0.09], [1.9, -0.19]], "moved_with_spin": false, "rise_in_the_cell's_pressure_from_start_to_top_GPa": 0.03, "estimated_change_at_a_relaxed_volume_eV": {"barrier": 0.0}}}, {"hop": 3, "cell": 2, "between_sites_of": "W", "no_barrier": "The guest hardly rests at its start, as its path rises by under 0.05 eV, on the band or in the single points.", "no_binding": "The pair falls from its start with hardly any barrier, so that is no resting place.", "substitution_energy_eV": {"r²SCAN": 1.37, "PBEsol": 1.87, "RPBE": 1.59}, "barrier_of_the_host's_own_atom_eV": {"r²SCAN": 2.74, "PBEsol": 2.79, "RPBE": 2.66}, "vacancy's_formation_energy_with_no_guest_eV": {"PBEsol": 0.62, "RPBE": 0.01}, "in_r²SCAN": {"with_no_vacancy": {"distance_from_the_site_Å": 0.3, "neighbours": {"N": {"count": 2, "shortest_Å": 2.2, "mean_Å": 2.29}, "W": {"count": 13, "shortest_Å": 2.81, "mean_Å": 3.12}}, "charge_e": 0.77, "volume_Å³": 6.7, "moment_μB": 0.0}, "at_the_start": {"neighbours": {"N": {"count": 2, "shortest_Å": 2.2, "mean_Å": 2.27}, "W": {"count": 10, "shortest_Å": 2.8, "mean_Å": 3.04}}, "charge_e": 0.77, "volume_Å³": 7.1, "moment_μB": 0.0, "atoms_near": "N -0.43 0.77 -2.01; N 0.20 -1.08 2.08; W 2.11 -1.28 1.32; W 0.32 -0.95 -2.61; W -2.27 0.90 1.48; W -1.18 2.43 -1.22; W -1.64 -1.75 1.84; W 0.10 2.81 1.20; W 0.54 0.72 2.95; W 2.94 -0.40 -1.14; W 2.53 1.50 1.32; N 2.30 -2.32 -0.39; W -0.69 -3.19 -1.03; N -2.31 -2.52 0.22; N -1.42 -2.06 -2.39; N -2.80 2.12 -0.08"}}}, {"hop": 4, "cell": 3, "between_sites_of": "W", "no_barrier": "From both sites the guest relaxed to within 1 Å of one place, so it makes no hop between them.", "no_binding": "The guest's places with and without the vacancy are 2.5 Å apart, so the difference between two sites would count as binding.", "doubts": ["At the start, the guest lies over 1 Å from its place in the hop of the host's own atom."], "substitution_energy_eV": {"r²SCAN": 2.53, "PBEsol": 2.79, "RPBE": 2.67}, "barrier_of_the_host's_own_atom_eV": {"r²SCAN": 0.93, "PBEsol": 0.78, "RPBE": 0.89}, "vacancy's_formation_energy_with_no_guest_eV": {"PBEsol": 1.9, "RPBE": 1.42}, "in_r²SCAN": {"with_no_vacancy": {"distance_from_the_site_Å": 0.1, "neighbours": {"W": {"count": 12, "shortest_Å": 2.65, "mean_Å": 3.0}}, "charge_e": 0.72, "volume_Å³": 6.9, "moment_μB": 0.0}, "at_the_start": {"neighbours": {"N": {"count": 3, "shortest_Å": 2.3, "mean_Å": 2.47}, "W": {"count": 10, "shortest_Å": 2.89, "mean_Å": 3.11}}, "charge_e": 0.79, "volume_Å³": 7.5, "moment_μB": 0.0, "atoms_near": "N -1.13 1.91 -0.59; N -2.27 -0.89 -0.25; N 1.82 1.92 -0.16; W 1.13 -1.66 -2.07; W 2.25 0.75 -1.78; W -0.04 1.26 2.69; W -0.13 -1.50 2.58; N 0.56 1.34 -2.82; W 1.19 -2.90 0.47; W -2.75 1.03 -1.21; W -1.63 -2.71 0.34; W -2.09 2.17 1.10; N -0.39 -1.13 -2.99; W -2.53 -0.40 2.03; W 0.42 2.94 -1.36; N -0.30 3.11 1.62"}}}], "run_times": ["r²SCAN relaxations and elastic bands in our DFT code, for a hop into a vacancy, 8 runs (107 atoms): 16 to 108 s each on one H200.", "searches for lower electronic states, and single points in r²SCAN, PBEsol and RPBE, in our DFT code, 15 runs (107 to 108 atoms): 28 to 92 s each on one H200.", "a search for paths on the learned potential PET-MAD-S 1.6, 4 runs (107 atoms): 131 to 898 s each on 4 vCPUs (AMD EPYC).", "r²SCAN relaxations in our DFT code, of a guest on the host's site, 4 runs (108 atoms): 205 to 303 s each on 8 vCPUs (AMD EPYC, Intel Xeon).", "r²SCAN relaxation of an element's crystal in our DFT code, 2 runs (1 atoms): 8 to 9 s each on 8 vCPUs (AMD EPYC).", "PBEsol relaxation of an element's crystal in our DFT code, 2 runs (1 atoms): 6 to 7 s each on 8 vCPUs (AMD EPYC).", "RPBE relaxation of an element's crystal in our DFT code, 2 runs (1 atoms): 7 to 8 s each on 8 vCPUs (AMD EPYC)."]}